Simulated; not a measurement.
{"material": "amorphous Dy₀.₈Ta₀.₂O₁.₇ on GaN", "family": "amorphous insulators on GaN and silicon carbide", "design": {"channel": "GaN", "host": "Dy", "guest": "Ta", "share": 0.2, "nitrogen": 0}, "what": "one periodic stack of amorphous Dy₀.₈Ta₀.₂O₁.₇ and GaN(0001), with two interfaces", "formula": "Dy32Ga120Ta8H18N120O77", "method": "Quenched from the melt with the learned potential PET-MAD, and partly relaxed in r²SCAN (our DFT code) with the channel's inner planes held. The barriers use this stack's line-up, HSE06 edges for the channel, and dielectric-dependent PBE0 edges for the vibrating glass. The channel is two mirrored halves, whose backs are capped with hydrogen and face each other across a gap.", "check_against_measurements": {"summary": "Barriers for holes were compared with 18 photoemission values from three groups, mostly of simple oxides on GaN. A change of insulator within one group's values was 0.63 eV off, against 1.03 eV for predicting no change, but among the metal oxides alone it was hardly better than predicting no change. Barriers for electrons failed the same check (1.6 eV off, no better than no change), and oxynitrides, the interface's own dipole and the other properties are unchecked.", "properties": {"barrier for holes": {"bar": "missed, with an error in a change of 0.63 eV, where 0.5 was allowed and predicting no change gives 1.03", "least_change_taken_as_resolved": "0.65 eV"}}, "failed": {"barrier for electrons": "an error in a change of 1.63 eV, against a bar of 0.50 and 1.60 for predicting no change"}}, "known_limit": "Against 12 measured cases on GaN and SiC, ten of this method's conduction edges were within about 0.8 eV, as often high as low. MgO's was about 3 eV too low, and that of an oxide of Al and Ti 1.5 eV too high. So a change in the barrier for electrons between insulators was no better than predicting none. Where our DFT code holds a lanthanide's 4f shell in the core, it uses pslibrary's PAW files with an added f projector. That projector was set by agreement with VASP, so a repeat in VASP isn't wholly independent.", "caveats": ["The learned potential treated Dy as Y. DFT has Dy with its 4f shell in the core, so the edges leave out any 4f levels.", "By our own rule, a cell is partly crystallised if its cations' strongest Bragg peak is over half a perfect crystal's. Glassy ones have 0.15 to 0.4 of it, and some lie between.", "The hybrid's gaps of these glasses can miss those of real films by about 2 eV either way. Silica's is 9.9 eV against a measured 8.9 (Afanas'ev and Stesmans, 2000), and MgO's barriers on GaN are 2.3 eV for holes and 0.1 for electrons, against a measured 1.2 and 2.8 (Supardan and colleagues, 2019)."], "quench_ps": 13.8, "partly_crystallised": false, "strongest_bragg_peak_of_the_cations": 0.29, "barriers_ev": {"electrons": 1.547, "holes": 1.055}, "r2scan_gap_at_one_k_point_ev": 2.378, "largest_force_left_ev_angstrom": 0.09, "structure_from_learned_potential": {"lattice_angstrom": [[9.567, 5.524, 0.0], [-9.567, 5.524, 0.0], [0.0, 0.0, 47.007]], "sites_fractional": [["Ga", 0.0023, 0.5006, 0.5961], ["Ga", 0.1661, 0.8356, 0.5973], ["Ga", 0.0, 0.9986, 0.5974], ["Ga", 0.1732, 0.3324, 0.5943], ["Ga", 0.3325, 0.6671, 0.5969], ["Ga", 0.3373, 0.1662, 0.5991], ["Ga", 0.5024, 0.4988, 0.597], ["Ga", 0.6712, 0.8364, 0.5968], ["Ga", 0.5057, 0.9996, 0.596], ["Ga", 0.6661, 0.3298, 0.599], ["Ga", 0.8357, 0.6682, 0.5954], ["Ga", 0.8387, 0.1699, 0.5938], ["N", 0.1669, 0.6689, 0.5834], ["N", 0.3371, 0.0006, 0.5843], ["N", 0.1704, 0.1632, 0.5839], ["N", 0.3369, 0.5018, 0.5831], ["N", 0.5017, 0.8324, 0.5831], ["N", 0.5016, 0.3317, 0.5838], ["N", 0.6675, 0.6674, 0.5833], ["N", 0.8364, 0.001, 0.5826], ["N", 0.67, 0.1687, 0.5828], ["N", 0.8323, 0.4966, 0.5842], ["N", 0.0012, 0.8344, 0.5823], ["N", 0.0075, 0.3366, 0.582], ["Ga", 0.1668, 0.6674, 0.5418], ["Ga", 0.3336, 0.0003, 0.5423], ["Ga", 0.1673, 0.1653, 0.5419], ["Ga", 0.3344, 0.5009, 0.5415], ["Ga", 0.5003, 0.8332, 0.5416], ["Ga", 0.5002, 0.3327, 0.5422], ["Ga", 0.6665, 0.6667, 0.5417], ["Ga", 0.8338, 0.9995, 0.5413], ["Ga", 0.6667, 0.1675, 0.5414], ["Ga", 0.8326, 0.4989, 0.542], ["Ga", 0.0004, 0.8337, 0.5414], ["Ga", 0.0013, 0.3342, 0.5409], ["N", 0.0, 0.5, 0.528], ["N", 0.1667, 0.8333, 0.528], ["N", 0.0, 0.0, 0.528], ["N", 0.1667, 0.3333, 0.528], ["N", 0.3333, 0.6667, 0.528], ["N", 0.3333, 0.1667, 0.528], ["N", 0.5, 0.5, 0.528], ["N", 0.6667, 0.8333, 0.528], ["N", 0.5, 0.0, 0.528], ["N", 0.6667, 0.3333, 0.528], ["N", 0.8333, 0.6667, 0.528], ["N", 0.8333, 0.1667, 0.528], ["Ga", 0.0, 0.5, 0.4864], ["Ga", 0.1667, 0.8333, 0.4864], ["Ga", 0.0, 0.0, 0.4864], ["Ga", 0.1667, 0.3333, 0.4864], ["Ga", 0.3333, 0.6667, 0.4864], ["Ga", 0.3333, 0.1667, 0.4864], ["Ga", 0.5, 0.5, 0.4864], ["Ga", 0.6667, 0.8333, 0.4864], ["Ga", 0.5, 0.0, 0.4864], ["Ga", 0.6667, 0.3333, 0.4864], ["Ga", 0.8333, 0.6667, 0.4864], ["Ga", 0.8333, 0.1667, 0.4864], ["N", 0.1667, 0.6667, 0.4728], ["N", 0.3333, 1.0, 0.4728], ["N", 0.1667, 0.1667, 0.4728], ["N", 0.3333, 0.5, 0.4728], ["N", 0.5, 0.8333, 0.4728], ["N", 0.5, 0.3333, 0.4728], ["N", 0.6667, 0.6667, 0.4728], ["N", 0.8333, 1.0, 0.4728], ["N", 0.6667, 0.1667, 0.4728], ["N", 0.8333, 0.5, 0.4728], ["N", 0.0, 0.8333, 0.4728], ["N", 1.0, 0.3333, 0.4728], ["Ga", 0.1667, 0.6667, 0.4311], ["Ga", 0.3333, 1.0, 0.4311], ["Ga", 0.1667, 0.1667, 0.4311], ["Ga", 0.3333, 0.5, 0.4311], ["Ga", 0.5, 0.8333, 0.4311], ["Ga", 0.5, 0.3333, 0.4311], ["Ga", 0.6667, 0.6667, 0.4311], ["Ga", 0.8333, 1.0, 0.4311], ["Ga", 0.6667, 0.1667, 0.4311], ["Ga", 0.8333, 0.5, 0.4311], ["Ga", 0.0, 0.8333, 0.4311], ["Ga", 1.0, 0.3333, 0.4311], ["N", 0.0, 0.5, 0.4175], ["N", 0.1667, 0.8333, 0.4175], ["N", 0.0, 0.0, 0.4175], ["N", 0.1667, 0.3333, 0.4175], ["N", 0.3333, 0.6667, 0.4175], ["N", 0.3333, 0.1667, 0.4175], ["N", 0.5, 0.5, 0.4175], ["N", 0.6667, 0.8333, 0.4175], ["N", 0.5, 0.0, 0.4175], ["N", 0.6667, 0.3333, 0.4175], ["N", 0.8333, 0.6667, 0.4175], ["N", 0.8333, 0.1667, 0.4175], ["Ga", 0.0, 0.5, 0.3759], ["Ga", 0.1667, 0.8333, 0.3759], ["Ga", 0.0, 0.0, 0.3759], ["Ga", 0.1667, 0.3333, 0.3759], ["Ga", 0.3333, 0.6667, 0.3759], ["Ga", 0.3333, 0.1667, 0.3759], ["Ga", 0.5, 0.5, 0.3759], ["Ga", 0.6667, 0.8333, 0.3759], ["Ga", 0.5, 0.0, 0.3759], ["Ga", 0.6667, 0.3333, 0.3759], ["Ga", 0.8333, 0.6667, 0.3759], ["Ga", 0.8333, 0.1667, 0.3759], ["N", 0.1667, 0.6667, 0.3623], ["N", 0.3333, 1.0, 0.3623], ["N", 0.1667, 0.1667, 0.3623], ["N", 0.3333, 0.5, 0.3623], ["N", 0.5, 0.8333, 0.3623], ["N", 0.5, 0.3333, 0.3623], ["N", 0.6667, 0.6667, 0.3623], ["N", 0.8333, 1.0, 0.3623], ["N", 0.6667, 0.1667, 0.3623], ["N", 0.8333, 0.5, 0.3623], ["N", 0.0, 0.8333, 0.3623], ["N", 1.0, 0.3333, 0.3623], ["H", 0.3333, 1.0, 0.3406], ["H", 0.1667, 0.1667, 0.3406], ["H", 0.3333, 0.5, 0.3406], ["H", 0.5, 0.8333, 0.3406], ["H", 0.6667, 0.6667, 0.3406], ["H", 0.6667, 0.1667, 0.3406], ["H", 0.8333, 0.5, 0.3406], ["H", 0.0, 0.8333, 0.3406], ["H", 1.0, 0.3333, 0.3406], ["Ga", 0.0008, 0.5052, 0.0001], ["Ga", 0.1688, 0.8332, 0.9993], ["Ga", 0.9998, 0.999, 0.9989], ["Ga", 0.1644, 0.3329, 0.0004], ["Ga", 0.3332, 0.6674, 0.0008], ["Ga", 0.3326, 0.1685, 0.0021], ["Ga", 0.5012, 0.5018, 0.0074], ["Ga", 0.6656, 0.834, 0.9998], ["Ga", 0.5028, 0.0031, 0.002], ["Ga", 0.6729, 0.3346, 0.996], ["Ga", 0.8345, 0.6704, 0.9992], ["Ga", 0.8339, 0.1642, 0.9975], ["N", 0.1683, 0.6695, 0.0143], ["N", 0.3333, 0.0014, 0.0141], ["N", 0.1656, 0.1669, 0.0139], ["N", 0.3329, 0.4993, 0.0145], ["N", 0.4999, 0.8344, 0.0142], ["N", 0.5051, 0.3347, 0.0125], ["N", 0.6677, 0.6685, 0.0144], ["N", 0.8338, 0.9989, 0.0134], ["N", 0.6699, 0.171, 0.013], ["N", 0.8311, 0.5013, 0.0129], ["N", 0.0031, 0.8342, 0.013], ["N", 0.998, 0.3348, 0.013], ["Ga", 0.1665, 0.6673, 0.0554], ["Ga", 0.3328, 0.999, 0.0555], ["Ga", 0.1656, 0.1662, 0.0553], ["Ga", 0.3316, 0.4998, 0.0563], ["Ga", 0.5004, 0.8335, 0.0554], ["Ga", 0.5018, 0.332, 0.0556], ["Ga", 0.6691, 0.6691, 0.0561], ["Ga", 0.8338, 0.0006, 0.0547], ["Ga", 0.6683, 0.1682, 0.0546], ["Ga", 0.8327, 0.4999, 0.0544], ["Ga", 0.0009, 0.8338, 0.0547], ["Ga", 0.9987, 0.3331, 0.0546], ["N", 0.0, 0.5, 0.0689], ["N", 0.1667, 0.8333, 0.0689], ["N", 0.0, 0.0, 0.0689], ["N", 0.1667, 0.3333, 0.0689], ["N", 0.3333, 0.6667, 0.0689], ["N", 0.3333, 0.1667, 0.0689], ["N", 0.5, 0.5, 0.0689], ["N", 0.6667, 0.8333, 0.0689], ["N", 0.5, 0.0, 0.0689], ["N", 0.6667, 0.3333, 0.0689], ["N", 0.8333, 0.6667, 0.0689], ["N", 0.8333, 0.1667, 0.0689], ["Ga", 0.0, 0.5, 0.1105], ["Ga", 0.1667, 0.8333, 0.1105], ["Ga", 0.0, 0.0, 0.1105], ["Ga", 0.1667, 0.3333, 0.1105], ["Ga", 0.3333, 0.6667, 0.1105], ["Ga", 0.3333, 0.1667, 0.1105], ["Ga", 0.5, 0.5, 0.1105], ["Ga", 0.6667, 0.8333, 0.1105], ["Ga", 0.5, 0.0, 0.1105], ["Ga", 0.6667, 0.3333, 0.1105], ["Ga", 0.8333, 0.6667, 0.1105], ["Ga", 0.8333, 0.1667, 0.1105], ["N", 0.1667, 0.6667, 0.1241], ["N", 0.3333, 1.0, 0.1241], ["N", 0.1667, 0.1667, 0.1241], ["N", 0.3333, 0.5, 0.1241], ["N", 0.5, 0.8333, 0.1241], ["N", 0.5, 0.3333, 0.1241], ["N", 0.6667, 0.6667, 0.1241], ["N", 0.8333, 1.0, 0.1241], ["N", 0.6667, 0.1667, 0.1241], ["N", 0.8333, 0.5, 0.1241], ["N", 0.0, 0.8333, 0.1241], ["N", 1.0, 0.3333, 0.1241], ["Ga", 0.1667, 0.6667, 0.1658], ["Ga", 0.3333, 1.0, 0.1658], ["Ga", 0.1667, 0.1667, 0.1658], ["Ga", 0.3333, 0.5, 0.1658], ["Ga", 0.5, 0.8333, 0.1658], ["Ga", 0.5, 0.3333, 0.1658], ["Ga", 0.6667, 0.6667, 0.1658], ["Ga", 0.8333, 1.0, 0.1658], ["Ga", 0.6667, 0.1667, 0.1658], ["Ga", 0.8333, 0.5, 0.1658], ["Ga", 0.0, 0.8333, 0.1658], ["Ga", 1.0, 0.3333, 0.1658], ["N", 0.0, 0.5, 0.1794], ["N", 0.1667, 0.8333, 0.1794], ["N", 0.0, 0.0, 0.1794], ["N", 0.1667, 0.3333, 0.1794], ["N", 0.3333, 0.6667, 0.1794], ["N", 0.3333, 0.1667, 0.1794], ["N", 0.5, 0.5, 0.1794], ["N", 0.6667, 0.8333, 0.1794], ["N", 0.5, 0.0, 0.1794], ["N", 0.6667, 0.3333, 0.1794], ["N", 0.8333, 0.6667, 0.1794], ["N", 0.8333, 0.1667, 0.1794], ["Ga", 0.0, 0.5, 0.221], ["Ga", 0.1667, 0.8333, 0.221], ["Ga", 0.0, 0.0, 0.221], ["Ga", 0.1667, 0.3333, 0.221], ["Ga", 0.3333, 0.6667, 0.221], ["Ga", 0.3333, 0.1667, 0.221], ["Ga", 0.5, 0.5, 0.221], ["Ga", 0.6667, 0.8333, 0.221], ["Ga", 0.5, 0.0, 0.221], ["Ga", 0.6667, 0.3333, 0.221], ["Ga", 0.8333, 0.6667, 0.221], ["Ga", 0.8333, 0.1667, 0.221], ["N", 0.1667, 0.6667, 0.2346], ["N", 0.3333, 1.0, 0.2346], ["N", 0.1667, 0.1667, 0.2346], ["N", 0.3333, 0.5, 0.2346], ["N", 0.5, 0.8333, 0.2346], ["N", 0.5, 0.3333, 0.2346], ["N", 0.6667, 0.6667, 0.2346], ["N", 0.8333, 1.0, 0.2346], ["N", 0.6667, 0.1667, 0.2346], ["N", 0.8333, 0.5, 0.2346], ["N", 0.0, 0.8333, 0.2346], ["N", 1.0, 0.3333, 0.2346], ["H", 0.3333, 1.0, 0.2563], ["H", 0.1667, 0.1667, 0.2563], ["H", 0.3333, 0.5, 0.2563], ["H", 0.5, 0.8333, 0.2563], ["H", 0.6667, 0.6667, 0.2563], ["H", 0.6667, 0.1667, 0.2563], ["H", 0.8333, 0.5, 0.2563], ["H", 0.0, 0.8333, 0.2563], ["H", 1.0, 0.3333, 0.2563], ["O", 0.9702, 0.0483, 0.9024], ["Dy", 0.6935, 0.2599, 0.8384], ["Ta", 0.3409, 0.0226, 0.942], ["O", 0.0647, 0.9492, 0.6935], ["Dy", 0.1467, 0.1708, 0.9331], ["O", 0.826, 0.6832, 0.9607], ["O", 0.2513, 0.0647, 0.9115], ["Dy", 0.1159, 0.9128, 0.7765], ["O", 0.3313, 0.6697, 0.6359], ["O", 0.8421, 0.6739, 0.6346], ["O", 0.2647, 0.1507, 0.7681], ["O", 0.536, 0.0224, 0.6355], ["Dy", 0.0042, 0.2491, 0.8783], ["O", 0.6929, 0.3428, 0.9559], ["Dy", 0.315, 0.8397, 0.8323], ["O", 0.789, 0.2779, 0.7451], ["O", 0.8211, 0.4502, 0.6991], ["Dy", 0.0137, 0.9442, 0.8631], ["O", 0.4171, 0.7146, 0.8494], ["O", 0.6465, 0.3133, 0.639], ["O", 0.4576, 0.5015, 0.87], ["O", 0.7225, 0.9953, 0.7697], ["Dy", 0.6645, 0.5241, 0.87], ["Dy", 0.4444, 0.6313, 0.7876], ["O", 0.4967, 0.01, 0.9624], ["O", 0.6244, 0.1394, 0.7951], ["Ta", 0.9887, 0.8301, 0.659], ["Dy", 0.959, 0.7045, 0.7205], ["O", 0.5007, 0.4956, 0.6362], ["O", 0.2008, 0.8624, 0.7382], ["O", 0.1481, 0.4546, 0.8525], ["Dy", 0.7229, 0.1937, 0.9279], ["O", 0.8683, 0.3501, 0.8017], ["O", 0.9246, 0.3709, 0.9122], ["O", 0.6032, 0.3069, 0.8782], ["O", 0.0175, 0.6731, 0.7729], ["Dy", 0.2168, 0.2003, 0.8156], ["O", 0.2027, 0.3787, 0.9027], ["O", 0.4199, 0.1986, 0.8218], ["O", 0.1748, 0.3182, 0.6352], ["O", 0.6241, 0.1247, 0.6885], ["Dy", 0.8536, 0.5397, 0.9351], ["O", 0.6594, 0.8945, 0.9072], ["O", 0.9679, 0.1786, 0.8006], ["O", 0.9849, 0.2169, 0.7459], ["O", 0.0424, 0.9655, 0.8139], ["O", 0.7442, 0.5693, 0.7399], ["Dy", 0.0947, 0.4401, 0.8068], ["Dy", 0.8198, 0.8553, 0.9322], ["O", 0.4823, 0.2633, 0.6901], ["Dy", 0.3467, 0.3362, 0.6688], ["O", 0.8193, 0.1448, 0.9593], ["O", 0.4, 0.771, 0.754], ["Dy", 0.6411, 0.3328, 0.7274], ["Dy", 0.5381, 0.946, 0.7236], ["O", 0.3373, 0.1702, 0.9621], ["O", 0.5788, 0.3449, 0.7735], ["O", 0.7475, 0.4914, 0.8319], ["Ta", 0.2012, 0.6902, 0.757], ["Dy", 0.3934, 0.1066, 0.8736], ["O", 0.0134, 0.5436, 0.9619], ["Dy", 0.509, 0.6833, 0.6586], ["Dy", 0.2811, 0.0651, 0.7153], ["O", 0.3226, 0.9486, 0.7923], ["Dy", 0.9808, 0.3929, 0.7177], ["O", 0.5322, 0.5356, 0.6894], ["Dy", 0.9484, 0.0415, 0.7175], ["Dy", 0.7149, 0.512, 0.6657], ["O", 0.0269, 0.6963, 0.6776], ["Dy", 0.6437, 0.9309, 0.8638], ["Ta", 0.0349, 0.341, 0.6532], ["O", 0.2007, 0.9118, 0.8574], ["O", 0.3271, 0.6547, 0.9625], ["Ta", 0.4644, 0.1481, 0.7844], ["O", 0.9878, 0.9743, 0.6363], ["O", 0.1385, 0.1672, 0.8572], ["O", 0.6703, 0.6918, 0.7902], ["O", 0.646, 0.8122, 0.9615], ["O", 0.3576, 0.1733, 0.6392], ["O", 0.0108, 0.4795, 0.6354], ["Dy", 0.6392, 0.6764, 0.7244], ["O", 0.7898, 0.1625, 0.8633], ["O", 0.818, 0.6741, 0.9011], ["Ta", 0.4946, 0.1336, 0.6609], ["O", 0.7968, 0.886, 0.8442], ["O", 0.1181, 0.6244, 0.7202], ["O", 0.3225, 0.658, 0.9052], ["O", 0.9347, 0.8911, 0.7515], ["O", 0.9325, 0.2103, 0.6848], ["O", 0.2423, 0.663, 0.7995], ["Ta", 0.3198, 0.548, 0.8743], ["Dy", 0.244, 0.3436, 0.7497], ["O", 0.1475, 0.8396, 0.6362], ["O", 0.5045, 0.0175, 0.8494], ["O", 0.4455, 0.7858, 0.6905], ["O", 0.7226, 0.9261, 0.7075], ["O", 0.346, 0.9758, 0.6808], ["O", 0.279, 0.4088, 0.7981], ["O", 0.2198, 0.2311, 0.7092], ["O", 0.1669, 0.3359, 0.9618], ["O", 0.0026, 0.9993, 0.96], ["O", 0.1404, 0.4853, 0.7582], ["Dy", 0.8334, 0.916, 0.7981], ["O", 0.1525, 0.4632, 0.682], ["Dy", 0.729, 0.035, 0.6632], ["Dy", 0.151, 0.4928, 0.9367], ["Dy", 0.2332, 0.727, 0.6709], ["O", 0.867, 0.189, 0.6325], ["O", 0.2044, 0.8602, 0.9589], ["O", 0.4752, 0.1068, 0.7425], ["Ta", 0.8307, 0.1903, 0.7758], ["Dy", 0.7611, 0.5465, 0.7873], ["O", 0.8163, 0.7316, 0.6874], ["Dy", 0.485, 0.823, 0.9364], ["O", 0.6724, 0.852, 0.6359], ["O", 0.4424, 0.5377, 0.7482], ["O", 0.4641, 0.0225, 0.9117]]}, "structure_after_r2scan": {"lattice_angstrom": [[9.567, 5.524, 0.0], [-9.567, 5.524, 0.0], [0.0, 0.0, 47.007]], "sites_fractional": [["Ga", 0.0012, 0.4996, 0.5965], ["Ga", 0.1632, 0.8334, 0.598], ["Ga", 0.9979, 0.9967, 0.5977], ["Ga", 0.1711, 0.3308, 0.5946], ["Ga", 0.3308, 0.6648, 0.5965], ["Ga", 0.335, 0.1647, 0.5993], ["Ga", 0.4997, 0.4971, 0.5974], ["Ga", 0.6687, 0.8353, 0.5969], ["Ga", 0.5027, 0.998, 0.5963], ["Ga", 0.6631, 0.3279, 0.5998], ["Ga", 0.8327, 0.6666, 0.596], ["Ga", 0.8359, 0.1685, 0.5935], ["N", 0.1651, 0.6679, 0.5834], ["N", 0.3341, 0.9987, 0.5846], ["N", 0.1683, 0.1617, 0.584], ["N", 0.3345, 0.4991, 0.5829], ["N", 0.4997, 0.8316, 0.583], ["N", 0.4996, 0.3301, 0.5841], ["N", 0.6652, 0.6662, 0.5834], ["N", 0.8349, 1.0, 0.5827], ["N", 0.6671, 0.1673, 0.583], ["N", 0.8306, 0.4953, 0.5847], ["N", 0.9989, 0.8323, 0.5826], ["N", 0.0058, 0.3355, 0.5821], ["Ga", 0.1665, 0.6674, 0.5419], ["Ga", 0.3331, 1.0, 0.5425], ["Ga", 0.1671, 0.1652, 0.542], ["Ga", 0.3341, 0.5004, 0.5415], ["Ga", 0.5001, 0.8333, 0.5417], ["Ga", 0.5, 0.3327, 0.5425], ["Ga", 0.6662, 0.6666, 0.5419], ["Ga", 0.8337, 0.9992, 0.5414], ["Ga", 0.6661, 0.1674, 0.5416], ["Ga", 0.8323, 0.4987, 0.5424], ["Ga", 0.0001, 0.8333, 0.5417], ["Ga", 0.0013, 0.3343, 0.541], ["N", 0.0, 0.5, 0.528], ["N", 0.1667, 0.8333, 0.528], ["N", 0.0, 0.0, 0.528], ["N", 0.1667, 0.3333, 0.528], ["N", 0.3333, 0.6667, 0.528], ["N", 0.3333, 0.1667, 0.528], ["N", 0.5, 0.5, 0.528], ["N", 0.6667, 0.8333, 0.528], ["N", 0.5, 0.0, 0.528], ["N", 0.6667, 0.3333, 0.528], ["N", 0.8333, 0.6667, 0.528], ["N", 0.8333, 0.1667, 0.528], ["Ga", 0.0, 0.5, 0.4864], ["Ga", 0.1667, 0.8333, 0.4864], ["Ga", 0.0, 0.0, 0.4864], ["Ga", 0.1667, 0.3333, 0.4864], ["Ga", 0.3333, 0.6667, 0.4864], ["Ga", 0.3333, 0.1667, 0.4864], ["Ga", 0.5, 0.5, 0.4864], ["Ga", 0.6667, 0.8333, 0.4864], ["Ga", 0.5, 0.0, 0.4864], ["Ga", 0.6667, 0.3333, 0.4864], ["Ga", 0.8333, 0.6667, 0.4864], ["Ga", 0.8333, 0.1667, 0.4864], ["N", 0.1667, 0.6667, 0.4728], ["N", 0.3333, 1.0, 0.4728], ["N", 0.1667, 0.1667, 0.4728], ["N", 0.3333, 0.5, 0.4728], ["N", 0.5, 0.8333, 0.4728], ["N", 0.5, 0.3333, 0.4728], ["N", 0.6667, 0.6667, 0.4728], ["N", 0.8333, 1.0, 0.4728], ["N", 0.6667, 0.1667, 0.4728], ["N", 0.8333, 0.5, 0.4728], ["N", 0.0, 0.8333, 0.4728], ["N", 1.0, 0.3333, 0.4728], ["Ga", 0.1667, 0.6667, 0.4311], ["Ga", 0.3333, 1.0, 0.4311], ["Ga", 0.1667, 0.1667, 0.4311], ["Ga", 0.3333, 0.5, 0.4311], ["Ga", 0.5, 0.8333, 0.4311], ["Ga", 0.5, 0.3333, 0.4311], ["Ga", 0.6667, 0.6667, 0.4311], ["Ga", 0.8333, 1.0, 0.4311], ["Ga", 0.6667, 0.1667, 0.4311], ["Ga", 0.8333, 0.5, 0.4311], ["Ga", 0.0, 0.8333, 0.4311], ["Ga", 1.0, 0.3333, 0.4311], ["N", 0.0, 0.5, 0.4175], ["N", 0.1667, 0.8333, 0.4175], ["N", 0.0, 0.0, 0.4175], ["N", 0.1667, 0.3333, 0.4175], ["N", 0.3333, 0.6667, 0.4175], ["N", 0.3333, 0.1667, 0.4175], ["N", 0.5, 0.5, 0.4175], ["N", 0.6667, 0.8333, 0.4175], ["N", 0.5, 0.0, 0.4175], ["N", 0.6667, 0.3333, 0.4175], ["N", 0.8333, 0.6667, 0.4175], ["N", 0.8333, 0.1667, 0.4175], ["Ga", 0.0, 0.5, 0.3759], ["Ga", 0.1667, 0.8333, 0.3759], ["Ga", 0.0, 0.0, 0.3759], ["Ga", 0.1667, 0.3333, 0.3759], ["Ga", 0.3333, 0.6667, 0.3759], ["Ga", 0.3333, 0.1667, 0.3759], ["Ga", 0.5, 0.5, 0.3759], ["Ga", 0.6667, 0.8333, 0.3759], ["Ga", 0.5, 0.0, 0.3759], ["Ga", 0.6667, 0.3333, 0.3759], ["Ga", 0.8333, 0.6667, 0.3759], ["Ga", 0.8333, 0.1667, 0.3759], ["N", 0.1667, 0.6667, 0.3623], ["N", 0.3333, 1.0, 0.3623], ["N", 0.1667, 0.1667, 0.3623], ["N", 0.3333, 0.5, 0.3623], ["N", 0.5, 0.8333, 0.3623], ["N", 0.5, 0.3333, 0.3623], ["N", 0.6667, 0.6667, 0.3623], ["N", 0.8333, 1.0, 0.3623], ["N", 0.6667, 0.1667, 0.3623], ["N", 0.8333, 0.5, 0.3623], ["N", 0.0, 0.8333, 0.3623], ["N", 1.0, 0.3333, 0.3623], ["H", 0.3333, 1.0, 0.3406], ["H", 0.1667, 0.1667, 0.3406], ["H", 0.3333, 0.5, 0.3406], ["H", 0.5, 0.8333, 0.3406], ["H", 0.6667, 0.6667, 0.3406], ["H", 0.6667, 0.1667, 0.3406], ["H", 0.8333, 0.5, 0.3406], ["H", 0.0, 0.8333, 0.3406], ["H", 1.0, 0.3333, 0.3406], ["Ga", 0.0003, 0.5056, 0.0002], ["Ga", 0.1675, 0.8329, 0.9993], ["Ga", 0.998, 0.9985, 0.9986], ["Ga", 0.1635, 0.3323, 0.0004], ["Ga", 0.3324, 0.667, 0.0008], ["Ga", 0.3321, 0.1684, 0.0018], ["Ga", 0.5009, 0.5024, 0.0069], ["Ga", 0.6652, 0.8348, 0.9998], ["Ga", 0.5016, 0.0034, 0.0017], ["Ga", 0.6726, 0.3352, 0.9955], ["Ga", 0.8335, 0.67, 0.9989], ["Ga", 0.8319, 0.1645, 0.9963], ["N", 0.1681, 0.6701, 0.0144], ["N", 0.3323, 0.0014, 0.0141], ["N", 0.1649, 0.1662, 0.0138], ["N", 0.3322, 0.4989, 0.0145], ["N", 0.4992, 0.8348, 0.0141], ["N", 0.5046, 0.335, 0.0123], ["N", 0.6674, 0.6691, 0.0143], ["N", 0.8332, 0.0007, 0.0131], ["N", 0.6691, 0.1713, 0.0127], ["N", 0.8302, 0.5012, 0.0128], ["N", 0.002, 0.834, 0.013], ["N", 0.9967, 0.3343, 0.0127], ["Ga", 0.1665, 0.6674, 0.0553], ["Ga", 0.3327, 0.999, 0.0554], ["Ga", 0.1654, 0.166, 0.0551], ["Ga", 0.3314, 0.4997, 0.0561], ["Ga", 0.5002, 0.8337, 0.0553], ["Ga", 0.5018, 0.332, 0.0553], ["Ga", 0.669, 0.6691, 0.0559], ["Ga", 0.8338, 0.0012, 0.0544], ["Ga", 0.6684, 0.1683, 0.0542], ["Ga", 0.8324, 0.4998, 0.0543], ["Ga", 0.0007, 0.8338, 0.0545], ["Ga", 0.9982, 0.3328, 0.0543], ["N", 0.0, 0.5, 0.0689], ["N", 0.1667, 0.8333, 0.0689], ["N", 0.0, 0.0, 0.0689], ["N", 0.1667, 0.3333, 0.0689], ["N", 0.3333, 0.6667, 0.0689], ["N", 0.3333, 0.1667, 0.0689], ["N", 0.5, 0.5, 0.0689], ["N", 0.6667, 0.8333, 0.0689], ["N", 0.5, 0.0, 0.0689], ["N", 0.6667, 0.3333, 0.0689], ["N", 0.8333, 0.6667, 0.0689], ["N", 0.8333, 0.1667, 0.0689], ["Ga", 0.0, 0.5, 0.1105], ["Ga", 0.1667, 0.8333, 0.1105], ["Ga", 0.0, 0.0, 0.1105], ["Ga", 0.1667, 0.3333, 0.1105], ["Ga", 0.3333, 0.6667, 0.1105], ["Ga", 0.3333, 0.1667, 0.1105], ["Ga", 0.5, 0.5, 0.1105], ["Ga", 0.6667, 0.8333, 0.1105], ["Ga", 0.5, 0.0, 0.1105], ["Ga", 0.6667, 0.3333, 0.1105], ["Ga", 0.8333, 0.6667, 0.1105], ["Ga", 0.8333, 0.1667, 0.1105], ["N", 0.1667, 0.6667, 0.1241], ["N", 0.3333, 1.0, 0.1241], ["N", 0.1667, 0.1667, 0.1241], ["N", 0.3333, 0.5, 0.1241], ["N", 0.5, 0.8333, 0.1241], ["N", 0.5, 0.3333, 0.1241], ["N", 0.6667, 0.6667, 0.1241], ["N", 0.8333, 1.0, 0.1241], ["N", 0.6667, 0.1667, 0.1241], ["N", 0.8333, 0.5, 0.1241], ["N", 0.0, 0.8333, 0.1241], ["N", 1.0, 0.3333, 0.1241], ["Ga", 0.1667, 0.6667, 0.1658], ["Ga", 0.3333, 1.0, 0.1658], ["Ga", 0.1667, 0.1667, 0.1658], ["Ga", 0.3333, 0.5, 0.1658], ["Ga", 0.5, 0.8333, 0.1658], ["Ga", 0.5, 0.3333, 0.1658], ["Ga", 0.6667, 0.6667, 0.1658], ["Ga", 0.8333, 1.0, 0.1658], ["Ga", 0.6667, 0.1667, 0.1658], ["Ga", 0.8333, 0.5, 0.1658], ["Ga", 0.0, 0.8333, 0.1658], ["Ga", 1.0, 0.3333, 0.1658], ["N", 0.0, 0.5, 0.1794], ["N", 0.1667, 0.8333, 0.1794], ["N", 0.0, 0.0, 0.1794], ["N", 0.1667, 0.3333, 0.1794], ["N", 0.3333, 0.6667, 0.1794], ["N", 0.3333, 0.1667, 0.1794], ["N", 0.5, 0.5, 0.1794], ["N", 0.6667, 0.8333, 0.1794], ["N", 0.5, 0.0, 0.1794], ["N", 0.6667, 0.3333, 0.1794], ["N", 0.8333, 0.6667, 0.1794], ["N", 0.8333, 0.1667, 0.1794], ["Ga", 0.0, 0.5, 0.221], ["Ga", 0.1667, 0.8333, 0.221], ["Ga", 0.0, 0.0, 0.221], ["Ga", 0.1667, 0.3333, 0.221], ["Ga", 0.3333, 0.6667, 0.221], ["Ga", 0.3333, 0.1667, 0.221], ["Ga", 0.5, 0.5, 0.221], ["Ga", 0.6667, 0.8333, 0.221], ["Ga", 0.5, 0.0, 0.221], ["Ga", 0.6667, 0.3333, 0.221], ["Ga", 0.8333, 0.6667, 0.221], ["Ga", 0.8333, 0.1667, 0.221], ["N", 0.1667, 0.6667, 0.2346], ["N", 0.3333, 1.0, 0.2346], ["N", 0.1667, 0.1667, 0.2346], ["N", 0.3333, 0.5, 0.2346], ["N", 0.5, 0.8333, 0.2346], ["N", 0.5, 0.3333, 0.2346], ["N", 0.6667, 0.6667, 0.2346], ["N", 0.8333, 1.0, 0.2346], ["N", 0.6667, 0.1667, 0.2346], ["N", 0.8333, 0.5, 0.2346], ["N", 0.0, 0.8333, 0.2346], ["N", 1.0, 0.3333, 0.2346], ["H", 0.3333, 1.0, 0.2563], ["H", 0.1667, 0.1667, 0.2563], ["H", 0.3333, 0.5, 0.2563], ["H", 0.5, 0.8333, 0.2563], ["H", 0.6667, 0.6667, 0.2563], ["H", 0.6667, 0.1667, 0.2563], ["H", 0.8333, 0.5, 0.2563], ["H", 0.0, 0.8333, 0.2563], ["H", 1.0, 0.3333, 0.2563], ["O", 0.9617, 0.0419, 0.9027], ["Dy", 0.6833, 0.2481, 0.8402], ["Ta", 0.3358, 0.0177, 0.9417], ["O", 0.0569, 0.9416, 0.6942], ["Dy", 0.1403, 0.1653, 0.933], ["O", 0.8219, 0.6787, 0.9605], ["O", 0.2461, 0.0615, 0.9114], ["Dy", 0.1044, 0.9024, 0.777], ["O", 0.327, 0.66, 0.6351], ["O", 0.8315, 0.6712, 0.6351], ["O", 0.2469, 0.138, 0.7674], ["O", 0.5278, 0.0194, 0.6359], ["Dy", 0.9959, 0.241, 0.8787], ["O", 0.6915, 0.3444, 0.9554], ["Dy", 0.3047, 0.8324, 0.8325], ["O", 0.7892, 0.2926, 0.7497], ["O", 0.8086, 0.4394, 0.6996], ["Dy", 0.0029, 0.9361, 0.8634], ["O", 0.4066, 0.7063, 0.8498], ["O", 0.6402, 0.3113, 0.6396], ["O", 0.4509, 0.4951, 0.8719], ["O", 0.7176, 0.9954, 0.7751], ["Dy", 0.6559, 0.5141, 0.8708], ["Dy", 0.4311, 0.6252, 0.7867], ["O", 0.4907, 0.0066, 0.9623], ["O", 0.6138, 0.1405, 0.7963], ["Ta", 0.9809, 0.825, 0.6596], ["Dy", 0.9461, 0.6962, 0.7211], ["O", 0.4938, 0.4925, 0.6364], ["O", 0.1907, 0.852, 0.7384], ["O", 0.1408, 0.4466, 0.8533], ["Dy", 0.7195, 0.1987, 0.9253], ["O", 0.8636, 0.3252, 0.8078], ["O", 0.9222, 0.3792, 0.9125], ["O", 0.5965, 0.2997, 0.88], ["O", 0.0049, 0.6645, 0.7731], ["Dy", 0.2004, 0.191, 0.815], ["O", 0.191, 0.3687, 0.9032], ["O", 0.4043, 0.1899, 0.8225], ["O", 0.1691, 0.3129, 0.6355], ["O", 0.6192, 0.1244, 0.6888], ["Dy", 0.8551, 0.538, 0.9344], ["O", 0.6427, 0.8577, 0.9062], ["O", 0.9876, 0.1858, 0.7981], ["O", 0.9621, 0.2006, 0.7442], ["O", 0.0309, 0.9537, 0.8146], ["O", 0.7296, 0.5608, 0.7396], ["Dy", 0.0925, 0.434, 0.808], ["Dy", 0.8129, 0.8451, 0.9317], ["O", 0.4714, 0.2569, 0.6907], ["Dy", 0.3407, 0.3333, 0.6697], ["O", 0.8124, 0.1479, 0.958], ["O", 0.3847, 0.7596, 0.7531], ["Dy", 0.6299, 0.3237, 0.7283], ["Dy", 0.4962, 0.9276, 0.719], ["O", 0.335, 0.1667, 0.9619], ["O", 0.5596, 0.3387, 0.7734], ["O", 0.7286, 0.4751, 0.8318], ["Ta", 0.1854, 0.6777, 0.7568], ["Dy", 0.3832, 0.0994, 0.8734], ["O", 0.0127, 0.5435, 0.9623], ["Dy", 0.5048, 0.6808, 0.6587], ["Dy", 0.2698, 0.0622, 0.7169], ["O", 0.3113, 0.9434, 0.7932], ["Dy", 0.9641, 0.38, 0.7177], ["O", 0.5247, 0.5292, 0.6894], ["Dy", 0.9259, 0.0227, 0.7171], ["Dy", 0.7081, 0.5085, 0.6667], ["O", 0.0063, 0.6821, 0.6776], ["Dy", 0.6315, 0.92, 0.8649], ["Ta", 0.0281, 0.3337, 0.6532], ["O", 0.1918, 0.9053, 0.8577], ["O", 0.3254, 0.6507, 0.9626], ["Ta", 0.4533, 0.1418, 0.7853], ["O", 0.9847, 0.9706, 0.6364], ["O", 0.123, 0.1586, 0.8569], ["O", 0.6573, 0.6836, 0.7899], ["O", 0.6451, 0.8142, 0.9617], ["O", 0.3502, 0.1669, 0.6396], ["O", 0.016, 0.4824, 0.6358], ["Dy", 0.6232, 0.6675, 0.7248], ["O", 0.7689, 0.1518, 0.8708], ["O", 0.8153, 0.669, 0.9003], ["Ta", 0.4844, 0.1282, 0.6618], ["O", 0.7895, 0.8886, 0.8442], ["O", 0.0994, 0.6105, 0.7203], ["O", 0.3142, 0.6502, 0.9059], ["O", 0.9211, 0.8815, 0.7516], ["O", 0.925, 0.2009, 0.6844], ["O", 0.233, 0.6563, 0.7991], ["Ta", 0.3126, 0.5414, 0.875], ["Dy", 0.2265, 0.3319, 0.7504], ["O", 0.1392, 0.8285, 0.6369], ["O", 0.4946, 0.01, 0.8493], ["O", 0.4129, 0.758, 0.6896], ["O", 0.6968, 0.9145, 0.7072], ["O", 0.3466, 0.971, 0.6838], ["O", 0.2763, 0.4064, 0.7985], ["O", 0.2123, 0.2282, 0.7094], ["O", 0.1635, 0.3319, 0.9618], ["O", 0.996, 0.9954, 0.9598], ["O", 0.1246, 0.4715, 0.7586], ["Dy", 0.8225, 0.9036, 0.7984], ["O", 0.1407, 0.4563, 0.6823], ["Dy", 0.722, 0.0349, 0.6632], ["Dy", 0.1469, 0.4891, 0.937], ["Dy", 0.2054, 0.6927, 0.6693], ["O", 0.8597, 0.1894, 0.6323], ["O", 0.1985, 0.8571, 0.9589], ["O", 0.4637, 0.0998, 0.7431], ["Ta", 0.8307, 0.1886, 0.777], ["Dy", 0.74, 0.5364, 0.7872], ["O", 0.8066, 0.7321, 0.6882], ["Dy", 0.4811, 0.8195, 0.9365], ["O", 0.6665, 0.8521, 0.6359], ["O", 0.4263, 0.5265, 0.7478], ["O", 0.4564, 0.0132, 0.9111]]}, "definitions": "The barrier for holes is the channel's valence edge less the insulator's, and that for electrons is the insulator's conduction edge less the channel's. By our own rule, the glass's valence edge passes over one filled level for every 20 anions, which in oxides usually puts it 0.2 to 0.7 eV under the highest, and with nitrogen can put it further. Its conduction edge passes over up to as many empty levels that are spread over fewer than ten atoms.", "run_times": ["r²SCAN and HSE06 on the channel's crystal in our DFT code (4 atoms): 11 s on 16 vCPUs (Intel Xeon).", "melt, quench and vibrations of the glass with PET-MAD, 6 runs (97 atoms): 867 to 1,412 s each on 4 vCPUs (Intel Xeon).", "r²SCAN relaxation of the glass in our DFT code, 6 runs (97 atoms): 192 to 1,013 s each on 16 vCPUs (Intel Xeon).", "levels of the glass in our DFT code, once with HSE06 and twice with dielectric-dependent PBE0, 6 runs (97 atoms): 287 to 488 s each on 16 vCPUs (Intel Xeon).", "melt and quench of the insulator on the channel with PET-MAD, 10 runs (285 atoms): 912 to 1,509 s each on 16 vCPUs (AMD EPYC, Intel Xeon).", "r²SCAN relaxation of the stack in our DFT code, 10 runs (375 atoms): 426 to 1,205 s each on 16 vCPUs (Intel Xeon)."]}